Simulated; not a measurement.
{"formula": "TbBiBr6", "space_group": "C2", "property": "band gap", "method": {"name": "HSE06, without phonons or spin–orbit coupling, but for the values that name the coupling", "program": "Our DFT code (and our DFT code for the ground state's spin–orbit coupling)", "known_error": "In our tests on 56 compounds of Tl, Pb or Bi, HSE06 without spin–orbit coupling missed the measured gap by 0.5 eV on average, and was usually too wide."}, "notes": ["HSE06's band edges were sought on its k-mesh, at points where the ground state's bands lie at or near their edges, and where its own levels pointed to a narrower gap. So a place that symmetry doesn't fix is usually taken from those bands, and is only rough.", "Real 4f levels can lie within the gap, and absorb light below it.", "In our tests on 16 gaps under 4 eV, HSE06 with the coupling was 0.2 eV narrower than measured on average, and it can be 1 eV narrower in an ionic crystal.", "Coordinates of k are in the reciprocal axes of the conventional cell.", "The remaining notes are on the crystal's structure and ground state.", "Tb is calculated as trivalent, with its 4f electrons held in the core, so their moment and levels are left out. Its PAW file is pslibrary's, regenerated with an added f projector that was set by agreement with VASP."], "values": {"band_gap_eV": 4.39, "gap_type": "indirect", "valence_top_at": "near k = (0.22, 0, 0.24)", "conduction_bottom_at": "zone-boundary point k = (0.5, 0.5, −0.5)", "least_direct_gap_eV": 4.44, "least_direct_gap_at": "near k = (0.22, 0, 0.24)", "band_gap_with_spin_orbit_eV": 3.25, "least_direct_gap_with_spin_orbit_eV": 3.32}, "structure": {"cell": {"a": 7.132, "b": 12.337, "c": 6.779, "beta": 110.38}, "sites": [["Tb", "2a", 0, 0, 0], ["Bi", "2a", 0, 0.6673, 0], ["Br", "4c", 0.2413, 0.0032, 0.7493], ["Br", "4c", 0.2375, 0.8369, 0.2573], ["Br", "4c", 0.2499, 0.6603, 0.748]], "relaxed_in": "r²SCAN+rVV10", "starting_structure": "a calculated one from the Open Quantum Materials Database"}, "ground_state": {"method": "r²SCAN+rVV10", "program": "Our DFT code, and our DFT code for spin–orbit coupling", "energy_above_hull_meV_per_atom": 7, "band_gap_eV": 3.91, "band_gap_with_spin_orbit_eV": 2.77, "magnetic_order_without_4f_moments": "none"}, "notes_on_the_results": {"notes": ["The gap with spin–orbit coupling is HSE06's, less the 1.14 eV that the coupling takes from the gap in r²SCAN+rVV10 on this structure. That is only an estimate. The least direct gap with it is estimated in the same way. HSE06 itself wasn't run with the coupling, which the build that ran it can't add with 4f electrons in the core.", "The remaining notes are on the crystal's structure and ground state.", "The earlier builds can't add it with PAW files that hold 4f electrons in the core. The two runs' gaps are 2.77 eV with the coupling and 3.91 eV without it, and the gap that is given adds that change to the ground state's own."]}, "run_times": {"this_property": ["Our DFT code, HSE06 single point with band energies (8 atoms, 3×3×3 k-mesh, bands at 8 k-points): 74 s on 16 vCPUs (Intel Xeon)."]}}